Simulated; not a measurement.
{"series": "Crystals in P6_3/mmc with 2 Pd and 2 X in the primitive cell: Hall coefficients", "what_changes": "the element X, and at times its site or the structure's type", "about": "These values are gathered from the members' own records, and the series may have further members that aren't given here. A pair of members is compared in the methods that have both. The methods disagree on it if two put it in opposite orders, each by more than any stated margin, and it's otherwise too close to tell if one is within that margin. Signs are counted likewise. A percentage is null where the mean size is within the margin. Agreement between methods doesn't show that they're right.", "quantities": [{"quantity": "the mean weak-field Hall coefficient at 295 K, for equal mean free paths, in 1e-10 m³/C", "methods_and_checks": ["Plane-wave PAW DFT, on perfect crystals at zero pressure, some of which may really be disordered, or stable only at another pressure or temperature. The main method is r²SCAN. Every method takes the main one's 0 K lattice. The transport is semiclassical, and the scattering isn't calculated: all states are assumed to have equal paths. The mean is a third of the Hall tensor's trace, and is negative for electrons. Our Hall coefficients missed their lab check, which was fixed beforehand for equal paths. In 15 nonmagnetic compounds at room temperature, two of them silicides and none an aluminide, the main method's differed from the measured ones by a median 59%, with one sign wrong, and 5 of 14 elements' signs were wrong too. For equal times the compounds' differed by 57%, with no sign wrong. With the phonons' own scattering they differed by 39%, with no sign wrong, in the 14 that gave a value. Most of the measurements are of films or were read off figures, and three doubtful ones were left out. Other studies of three of our worst misses, which we looked for only afterwards, differ from those used by up to tenfold and lie nearer to ours, so these figures may overstate our errors up to twofold."], "members": [{"member": "PdSb (P6_3/mmc)", "note": "In HSE06 the program warned of a possible lower state, with a gap or unpaired spins, though true metals can get that warning too. None was searched for.", "r²SCAN": -0.953, "PBEsol": -1.03, "LAK": -0.836, "HSE06": -0.954, "r²SCAN with spin–orbit coupling": -0.891}, {"member": "PdTe (P6_3/mmc)", "note": "The mean Hall coefficient's sign depends on the scattering: r²SCAN's for equal paths is the opposite of that for equal times and the phonons' own scattering in r²SCAN, PBEsol and RPBE, and so may be wrong. In r²SCAN its bands' parts of the mean Hall coefficient for equal paths nearly cancel, so unequal scattering could change even its sign.", "r²SCAN": -1.21, "PBEsol": -0.75, "LAK": -1.44, "HSE06": -1.37, "r²SCAN with spin–orbit coupling": -1.64}, {"member": "PdBi (P6_3/mmc)", "note": "In HSE06 the program warned of a possible lower state, with a gap or unpaired spins, though true metals can get that warning too. None was searched for.", "r²SCAN": -1.36, "PBEsol": -1.2, "LAK": -1.37, "HSE06": -1.36, "r²SCAN with spin–orbit coupling": -2.17}], "agreement": {"margin": 0.05, "all methods": {"on_each_member's_sign": {"agree": 3, "disagree": 0}, "on_each_pair's_order": {"agree": 1, "disagree": 2}}, "PBEsol against r²SCAN": {"on_each_member's_sign": {"agree": 3, "disagree": 0}, "on_each_pair's_order": {"agree": 2, "disagree": 1}, "mean_difference": 0.181, "mean_absolute_difference_as_percent_of_the_mean_size": 19.8, "mean_absolute_difference_in_changes_between_members_as_percent_of_their_mean_size": 131.9}, "LAK against r²SCAN": {"on_each_member's_sign": {"agree": 3, "disagree": 0}, "on_each_pair's_order": {"agree": 2, "disagree": 1}, "mean_difference": -0.041, "mean_absolute_difference_as_percent_of_the_mean_size": 10.1, "mean_absolute_difference_in_changes_between_members_as_percent_of_their_mean_size": 85.3}, "HSE06 against r²SCAN": {"on_each_member's_sign": {"agree": 3, "disagree": 0}, "on_each_pair's_order": {"agree": 2, "disagree": 0, "too_close_to_tell": 1}, "mean_difference": -0.0537, "mean_absolute_difference_as_percent_of_the_mean_size": 4.6, "mean_absolute_difference_in_changes_between_members_as_percent_of_their_mean_size": 39.3}, "r²SCAN with spin–orbit coupling against r²SCAN": {"on_each_member's_sign": {"agree": 3, "disagree": 0}, "on_each_pair's_order": {"agree": 3, "disagree": 0}, "mean_difference": -0.393, "mean_absolute_difference_as_percent_of_the_mean_size": 37.0, "mean_absolute_difference_in_changes_between_members_as_percent_of_their_mean_size": 214.3}}}, {"quantity": "the mean weak-field Hall coefficient at 295 K, for equal relaxation times, in 1e-10 m³/C", "methods_and_checks": ["Plane-wave PAW DFT, on perfect crystals at zero pressure, some of which may really be disordered, or stable only at another pressure or temperature. The main method is r²SCAN. Every method takes the main one's 0 K lattice. The transport is semiclassical, and the scattering isn't calculated: all states are assumed to have equal times. The mean is a third of the Hall tensor's trace, and is negative for electrons. Our Hall coefficients missed their lab check, which was fixed beforehand for equal paths. In 15 nonmagnetic compounds at room temperature, two of them silicides and none an aluminide, the main method's differed from the measured ones by a median 59%, with one sign wrong, and 5 of 14 elements' signs were wrong too. For equal times the compounds' differed by 57%, with no sign wrong. With the phonons' own scattering they differed by 39%, with no sign wrong, in the 14 that gave a value. Most of the measurements are of films or were read off figures, and three doubtful ones were left out. Other studies of three of our worst misses, which we looked for only afterwards, differ from those used by up to tenfold and lie nearer to ours, so these figures may overstate our errors up to twofold."], "members": [{"member": "PdSb (P6_3/mmc)", "note": "In HSE06 the program warned of a possible lower state, with a gap or unpaired spins, though true metals can get that warning too. None was searched for.", "r²SCAN": -0.344, "PBEsol": -0.526, "LAK": -0.1, "HSE06": -0.222, "r²SCAN with spin–orbit coupling": -0.417}, {"member": "PdTe (P6_3/mmc)", "note": "The mean Hall coefficient's sign depends on the scattering: r²SCAN's for equal paths is the opposite of that for equal times and the phonons' own scattering in r²SCAN, PBEsol and RPBE, and so may be wrong. In r²SCAN its bands' parts of the mean Hall coefficient for equal paths nearly cancel, so unequal scattering could change even its sign.", "r²SCAN": 0.835, "PBEsol": 0.881, "LAK": 0.791, "HSE06": 0.791, "r²SCAN with spin–orbit coupling": 0.836}, {"member": "PdBi (P6_3/mmc)", "note": "In HSE06 the program warned of a possible lower state, with a gap or unpaired spins, though true metals can get that warning too. None was searched for.", "r²SCAN": -1.14, "PBEsol": -1.14, "LAK": -1.14, "HSE06": -1.08, "r²SCAN with spin–orbit coupling": -1.98}], "agreement": {"margin": 0.05, "all methods": {"on_each_member's_sign": {"agree": 3, "disagree": 0}, "on_each_pair's_order": {"agree": 3, "disagree": 0}}, "PBEsol against r²SCAN": {"on_each_member's_sign": {"agree": 3, "disagree": 0}, "on_each_pair's_order": {"agree": 3, "disagree": 0}, "mean_difference": -0.0453, "mean_absolute_difference_as_percent_of_the_mean_size": 9.8, "mean_absolute_difference_in_changes_between_members_as_percent_of_their_mean_size": 11.5}, "LAK against r²SCAN": {"on_each_member's_sign": {"agree": 3, "disagree": 0}, "on_each_pair's_order": {"agree": 3, "disagree": 0}, "mean_difference": 0.0667, "mean_absolute_difference_as_percent_of_the_mean_size": 12.4, "mean_absolute_difference_in_changes_between_members_as_percent_of_their_mean_size": 14.6}, "HSE06 against r²SCAN": {"on_each_member's_sign": {"agree": 3, "disagree": 0}, "on_each_pair's_order": {"agree": 3, "disagree": 0}, "mean_difference": 0.046, "mean_absolute_difference_as_percent_of_the_mean_size": 9.7, "mean_absolute_difference_in_changes_between_members_as_percent_of_their_mean_size": 8.4}, "r²SCAN with spin–orbit coupling against r²SCAN": {"on_each_member's_sign": {"agree": 3, "disagree": 0}, "on_each_pair's_order": {"agree": 3, "disagree": 0}, "mean_difference": -0.304, "mean_absolute_difference_as_percent_of_the_mean_size": 39.4, "mean_absolute_difference_in_changes_between_members_as_percent_of_their_mean_size": 42.6}}}, {"quantity": "the mean weak-field Hall coefficient at 295 K, for the phonons' own scattering, in 1e-10 m³/C", "methods_and_checks": ["Plane-wave PAW DFT, on perfect crystals at zero pressure, some of which may really be disordered, or stable only at another pressure or temperature. The main method is r²SCAN. The linearised Boltzmann equation was solved at 295 K, at each functional's own 0 K lattice and without spin–orbit coupling, with harmonic phonons and their couplings from density-functional perturbation theory. It leaves out thermal expansion, anharmonicity, defects and all other scattering. The mean is a third of the Hall tensor's trace, and is negative for electrons. Our Hall coefficients missed their lab check, which was fixed beforehand for equal paths. In 15 nonmagnetic compounds at room temperature, two of them silicides and none an aluminide, the main method's differed from the measured ones by a median 59%, with one sign wrong, and 5 of 14 elements' signs were wrong too. For equal times the compounds' differed by 57%, with no sign wrong. With the phonons' own scattering they differed by 39%, with no sign wrong, in the 14 that gave a value. Most of the measurements are of films or were read off figures, and three doubtful ones were left out. Other studies of three of our worst misses, which we looked for only afterwards, differ from those used by up to tenfold and lie nearer to ours, so these figures may overstate our errors up to twofold."], "members": [{"member": "PdSb (P6_3/mmc)", "note": "In HSE06 the program warned of a possible lower state, with a gap or unpaired spins, though true metals can get that warning too. None was searched for.", "r²SCAN": -1.22, "PBEsol": -1.16, "RPBE": -1.46}, {"member": "PdTe (P6_3/mmc)", "note": "In r²SCAN, PBEsol and RPBE the resistivity hadn't converged with the scattering's mesh.", "r²SCAN": 0.305, "PBEsol": 0.193, "RPBE": 0.424}, {"member": "PdBi (P6_3/mmc)", "note": "In HSE06 the program warned of a possible lower state, with a gap or unpaired spins, though true metals can get that warning too. None was searched for.", "r²SCAN": -1.42, "PBEsol": -1.2, "RPBE": -1.41}], "agreement": {"margin": 0.05, "all methods": {"on_each_member's_sign": {"agree": 3, "disagree": 0}, "on_each_pair's_order": {"agree": 2, "disagree": 0, "too_close_to_tell": 1}}, "PBEsol against r²SCAN": {"on_each_member's_sign": {"agree": 3, "disagree": 0}, "on_each_pair's_order": {"agree": 2, "disagree": 0, "too_close_to_tell": 1}, "mean_difference": 0.056, "mean_absolute_difference_as_percent_of_the_mean_size": 13.3, "mean_absolute_difference_in_changes_between_members_as_percent_of_their_mean_size": 19.2}, "RPBE against r²SCAN": {"on_each_member's_sign": {"agree": 3, "disagree": 0}, "on_each_pair's_order": {"agree": 2, "disagree": 0, "too_close_to_tell": 1}, "mean_difference": -0.037, "mean_absolute_difference_as_percent_of_the_mean_size": 12.5, "mean_absolute_difference_in_changes_between_members_as_percent_of_their_mean_size": 20.8}}}, {"quantity": "the transverse magnetoresistance at 295 K, in 10 T and for a path of 10 nm, in %", "methods_and_checks": ["Plane-wave PAW DFT, on perfect crystals at zero pressure, some of which may really be disordered, or stable only at another pressure or temperature. The main method is r²SCAN. Every method takes the main one's 0 K lattice. The transport is semiclassical, and the scattering isn't calculated: all states are assumed to have equal paths. It's a mean over three axes at right angles, and has no lab check."], "members": [{"member": "PdSb (P6_3/mmc)", "note": "In HSE06 the program warned of a possible lower state, with a gap or unpaired spins, though true metals can get that warning too. None was searched for.", "r²SCAN": 1.1, "PBEsol": 1.0, "LAK": 1.1, "HSE06": 1.2, "r²SCAN with spin–orbit coupling": 1.3}, {"member": "PdTe (P6_3/mmc)", "r²SCAN": 2.6, "PBEsol": 2.5, "LAK": 2.6, "HSE06": 2.6, "r²SCAN with spin–orbit coupling": 2.2}, {"member": "PdBi (P6_3/mmc)", "note": "In HSE06 the program warned of a possible lower state, with a gap or unpaired spins, though true metals can get that warning too. None was searched for.", "r²SCAN": 0.83, "PBEsol": 0.89, "LAK": 0.85, "HSE06": 0.84, "r²SCAN with spin–orbit coupling": 0.85}], "agreement": {"margin": 0.01, "all methods": {"on_each_member's_sign": {"agree": 3, "disagree": 0}, "on_each_pair's_order": {"agree": 3, "disagree": 0}}, "PBEsol against r²SCAN": {"on_each_member's_sign": {"agree": 3, "disagree": 0}, "on_each_pair's_order": {"agree": 3, "disagree": 0}, "mean_difference": -0.0467, "mean_absolute_difference_as_percent_of_the_mean_size": 5.7, "mean_absolute_difference_in_changes_between_members_as_percent_of_their_mean_size": 9.0}, "LAK against r²SCAN": {"on_each_member's_sign": {"agree": 3, "disagree": 0}, "on_each_pair's_order": {"agree": 3, "disagree": 0}, "mean_difference": 0.00667, "mean_absolute_difference_as_percent_of_the_mean_size": 0.4, "mean_absolute_difference_in_changes_between_members_as_percent_of_their_mean_size": 1.1}, "HSE06 against r²SCAN": {"on_each_member's_sign": {"agree": 3, "disagree": 0}, "on_each_pair's_order": {"agree": 3, "disagree": 0}, "mean_difference": 0.0367, "mean_absolute_difference_as_percent_of_the_mean_size": 2.4, "mean_absolute_difference_in_changes_between_members_as_percent_of_their_mean_size": 5.6}, "r²SCAN with spin–orbit coupling against r²SCAN": {"on_each_member's_sign": {"agree": 3, "disagree": 0}, "on_each_pair's_order": {"agree": 3, "disagree": 0}, "mean_difference": -0.06, "mean_absolute_difference_as_percent_of_the_mean_size": 13.7, "mean_absolute_difference_in_changes_between_members_as_percent_of_their_mean_size": 33.9}}}]}